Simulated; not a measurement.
{"formula": "TaVWMo", "space_group": "F-43m", "property": "relaxed structure and formation energy", "method": {"name": "r²SCAN", "program": "dft", "known_error": "On alloys and other crystals with few anions or none in our tests, it missed measured formation enthalpies by 0.05 eV per atom and volumes by 1.5% on average. Its competing phases and elements may have used any of our builds. Put on one zero, their energies agreed within 0.13 meV per atom in nine of ten, but about one magnetic run in fifty ended in another state."}, "notes": ["A learned potential took the relaxation's first steps, and DFT finished it. No distortion of lower symmetry was looked for, except any that an order of spins or orbitals brings, so the crystal may be unstable against one.", "The values with spin–orbit coupling rest on a further run, with no atom moved. All the others leave it out.", "The hull is built from a list of measured and predicted phases of these elements, in the same method. Most of those were relaxed by a learned potential and then loosely by DFT, which in a few left the potential's cell as it was.", "In our tests the cohesive energies of 22 transition metals missed by 0.4 eV per atom on average, and a compound carries its elements' errors in proportion.", "The states at the Fermi level are averaged over about 0.1 eV.", "The formation energy is relative to bcc Ta, bcc V, bcc W and bcc Mo.", "Our list of phases has no other structure of this formula, so none was compared."], "values": {"formation_energy_eV_per_atom": -0.068, "energy_above_hull_meV_per_atom": 91, "cohesive_energy_eV_per_atom": 6.62, "band_gap_eV": 0.0, "states_at_fermi_level_per_eV_per_atom": 0.84, "unenhanced_sommerfeld_coefficient_mJ_per_K2_per_mol_of_atoms": 1.98, "density_g_per_cm3": 13.59, "volume_Å3_per_atom": 15.64, "magnetic_order": "none", "formation_energy_with_spin_orbit_eV_per_atom": -0.062, "band_gap_with_spin_orbit_eV": 0.0, "states_at_fermi_level_with_spin_orbit_per_eV_per_atom": 0.86, "dimensions_of_bonding": 3, "is_polar": false, "nearest_neighbours_Å": {"Ta–V": 2.73, "V–Mo": 2.73, "W–Mo": 2.73}, "neighbours": {"Ta": "4 V at 2.73 Å, 4 W at 2.73 Å and 6 Mo at 3.15 Å", "V": "4 Mo at 2.73 Å, 4 Ta at 2.73 Å and 6 W at 3.15 Å", "W": "4 Mo at 2.73 Å, 4 Ta at 2.73 Å and 6 V at 3.15 Å", "Mo": "4 V at 2.73 Å, 4 W at 2.73 Å and 6 Ta at 3.15 Å"}, "lowest_mixture_of_other_formulas": [{"formula": "Ta3W2Mo3", "space_group": "Immm", "share_of_atoms": 0.42, "formation_energy_eV_per_atom": -0.181, "structure_is_by_analogy": true}, {"formula": "Ta2V3W", "space_group": "R-3m", "share_of_atoms": 0.278, "formation_energy_eV_per_atom": -0.171, "structure_is_from": "Alexandria"}, {"formula": "V2Mo3", "space_group": "R-3m", "share_of_atoms": 0.154, "formation_energy_eV_per_atom": -0.137, "structure_is_from": "Alexandria"}, {"formula": "VW2", "space_group": "I4/mmm", "share_of_atoms": 0.148, "formation_energy_eV_per_atom": -0.096, "structure_is_from": "OQMD"}], "energy_above_that_mixture_meV_per_atom": 91}, "structure": {"cell": {"a": 6.301}, "sites": [["Ta", "4a", 0, 0, 0], ["V", "4c", 0.25, 0.25, 0.25], ["W", "4d", 0.75, 0.75, 0.75], ["Mo", "4b", 0.5, 0.5, 0.5]], "relaxed_in": "r²SCAN", "before_relaxation": {"source": "a calculated one from the Open Quantum Materials Database", "space_group": "F-43m", "cell": {"a": 6.322}, "sites": [["Ta", "4a", 0, 0, 0], ["V", "4c", 0.25, 0.25, 0.25], ["W", "4d", 0.75, 0.75, 0.75], ["Mo", "4b", 0.5, 0.5, 0.5]]}}, "notes_on_the_results": {"notes": ["No lower state came from starting with parallel or opposed spins."]}, "run_times": {"relaxation_and_ground_state": ["The learned potential PET-OMat, first guess at the structure, which DFT may not use (4 atoms): 8 s on 4 vCPUs (AMD EPYC).", "r²SCAN single point, 14 runs: from 3 s (4 atoms, 5×5×5 k-mesh, spin-polarised) to 8 s (8 atoms, 256 k-points, spin-polarised, light settings) on 4 vCPUs (AMD EPYC), summing to 52 s.", "r²SCAN relaxation, 2 runs (4 atoms): 3 s (9×9×9 k-mesh, 2 steps) and 6 s (15×15×15 k-mesh, 4 steps) on 4 vCPUs (AMD EPYC).", "r²SCAN single point with band energies (4 atoms, 9×9×9 k-mesh, bands at 132 k-points): 4 s on 4 vCPUs (AMD EPYC).", "r²SCAN single point with density of states (4 atoms, 13×13×13 k-mesh): 5 s on 4 vCPUs (AMD EPYC).", "r²SCAN+SOC single point with density of states (4 atoms, 13×13×13 k-mesh): 7 s on 16 vCPUs (AMD EPYC).", "Together these used 7.1 vCPU-minutes."]}}